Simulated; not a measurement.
{"formula": "HfCuSn", "space_group": "P6_3mc", "property": "phonon-limited electrical resistivity", "method": {"name": "Harmonic phonons and their coupling to the electrons by linear response in r²SCAN, without spin–orbit coupling, and then the Boltzmann equation, whose result our own script scales to the converged plasma energy", "program": "dft", "known_error": "In our tests it gave 0.35 to 1.6 times the measured resistivities of 37 compounds, and typically 0.85 times."}, "notes": ["The mesh of phonons stands for a supercell 13 Å wide. The electrons' smearing of 0.4 eV, with which the phonons were calculated, can hide a weak charge-density wave. For the sums over the Fermi surface, the phonons and their coupling were interpolated onto a much denser mesh.", "The resistivity that is given without an axis is the inverse of the conductivity's mean over directions, the mean free path is a mean too, and the plasma energy a root mean square.", "In our tests on 20 superconductors, λ in r²SCAN was typically 1.5 times the value inferred from experiment."], "caution": "Some of these results are doubtful; see the notes after them.", "values": {"resistivity_300K_microohm_cm": 32, "resistivity_by_axis_300K_microohm_cm": {"a": 62, "c": 16}, "resistivity_rise_300K_percent_per_K": 0.35, "resistivity_77K_microohm_cm": 6.0, "resistivity_of_8nm_wire_along_best_of_three_axes_300K_microohm_cm": 25, "current_weighted_mean_free_path_300K_nm": 7.8, "drude_lifetime_300K_fs": 15, "electronic_thermal_conductivity_by_wiedemann_franz_300K_W_per_m_K": 23, "plasma_energy_eV": 3.2, "plasma_energy_by_axis_eV": {"a": 2.3, "c": 4.6}, "root_mean_square_fermi_speed_1e6_m_per_s": 0.49, "states_of_both_spins_at_fermi_level_per_eV_per_atom": 0.31, "electron_phonon_coupling_lambda": 0.28, "transport_electron_phonon_coupling": 0.29, "phonon_energy_below_which_half_of_the_transport_coupling_lies_meV": 12, "phonon_energy_below_which_half_of_the_resistivity_at_77K_lies_meV": 11}, "structure": {"cell": {"a": 4.446, "c": 6.431}, "sites": [["Hf", "2a", 0, 0, 0], ["Cu", "2b", "1/3", "2/3", 0.184], ["Sn", "2b", "1/3", "2/3", 0.7555]], "relaxed_in": "r²SCAN", "starting_structure": "a calculated one from the Materials Project"}, "ground_state": {"method": "r²SCAN", "program": "dft", "energy_above_hull_meV_per_atom": 0, "magnetic_order": "none"}, "notes_on_the_results": {"notes": ["In μΩ cm, the resistivity is 1207 times the transport coupling, λ_tr, over the square of the plasma energy in eV, times 0.98 for how fully 300 K excites the phonons, and times 0.98 for the rest: the current favours the states that scatter least, and the bands change within kT of the Fermi level. The rise with temperature and the value at 77 K are by Ziman's formula, which at 77 K lay 10 to 80% above the full Boltzmann equation in our tests.", "The wire is a square one along c, the best of three directions at right angles, whose walls scatter every electron diffusely. Wires in other directions may differ: in our two tests on cubic metals, they gave up to 7% more in NiAl, and about twice as much in ReO₃.", "The mean free path isn't scaled to the converged plasma energy, and its convergence with the mesh for the Fermi surface wasn't checked. With an eighth of the points on the mesh for the Fermi surface, the resistivity comes out within 1%, and the wire's differs by under 1%. The full mesh's density of states is within 3% of the converged one. The phonons' own mesh wasn't refined. At q = (0.5, 0, 0) and q = (0.5, 0, 0.5) in the reciprocal axes of the cell that is given, where a distortion would double the primitive cell, the phonons are merely interpolated, so an instability there could be missed."]}, "run_times": {"this_property": ["r²SCAN single point, 2 runs (6 atoms): 3 s (100 k-points) and 10 s (968 k-points) on 4 vCPUs (AMD EPYC 9R45).", "r²SCAN relaxation (6 atoms, 486 k-points, 2 steps): 17 s on 4 vCPUs (Intel Xeon 6975P-C).", "r²SCAN DFPT electron–phonon coupling with its ground state, Boltzmann resistivity and Eliashberg equations (6 atoms, 486 k-points, 18-point q-mesh, 9,216-point fine k- and q-mesh): 14 min on 60 vCPUs (AMD EPYC).", "Together these used 14 vCPU-hours."]}}